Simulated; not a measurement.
{"formula": "Sc2AlN", "space_group": "P6_3/mmc", "property": "optical response and colour of a metal", "method": {"name": "r²SCAN", "program": "dft", "known_error": "In our tests on 21 metals, its reflectance near 633 nm missed the measured one by 4 percentage points in the median, but by 19 to 28 in copper, TiN and AuAl₂, and in an earlier test by 38 in VN."}, "notes": ["The spectrum is that of independent particles, without local fields or spin–orbit coupling. The free electrons' damping isn't calculated, but taken as 0.1 eV. The transitions between bands are smeared by 0.1 eV, and their lifetimes, which would smooth peaks and dips, are left out.", "A reflectance is a flat surface's at normal incidence, and the colour is that of its mirror reflection in daylight. They and ε are means over polarisations. The film is free-standing and has that mean ε, and the sunlight is AM1.5G. The sphere is far smaller than the wavelength, and a value for a range is a mean over photon energy. The dip is the lowest clear local minimum from 390 to 750 nm, and its place is only rough.", "The lowest plasmon is taken as the first energy at which ε₁ rises through zero with an ε₂ under 2, or under 5 if that zero is sharp. The strongest peak of energy loss can lie far higher. Over 8 eV ε₁ often grazes zero, so the plasmon can be many eV wide, and another zero could have counted. Its energy hasn't been tested against measurement."], "values": {"unscreened_plasma_energy_of_free_electrons_eV": 4.22, "least_unscreened_plasma_energy_over_polarisations_eV": 2.31, "polarisation_of_plasmon_and_onset": "across c", "lowest_plasmon_eV": 13.35, "interband_onset_eV": null, "reflectance_percent": {"450 nm": 46, "550 nm": 44, "633 nm": 42, "650 nm": 43}, "permittivity_at_633_nm": {"ε1": 3.6, "ε2": 11}, "dip_in_reflectance": {"wavelength_nm": 600, "reflectance_percent": 41}, "interband_ε2": {"0.5 eV": 31, "0.75 eV": 36, "1 eV": 13, "1.25 eV": 12, "1.5 eV": 12, "2 eV": 10, "3 eV": 7.9, "5 eV": 7.3}, "colour_CIELAB": {"L*": 72, "a*": -4, "b*": -3, "C*": 5}, "sunlight_absorbed_by_an_opaque_piece_percent": 48, "daylight_through_a_10_nm_film_percent": 33, "width_of_hyperbolic_range_eV": 0.16, "absorption_of_a_small_sphere_in_water_um2_per_um3": {"400 to 700 nm": 22, "700 to 1350 nm": 7.5}, "mean_interband_ε2_from_800_to_2500_nm": 20}, "structure": {"cell": {"a": 3.206, "c": 14.488}, "sites": [["Sc", "4f", "1/3", "2/3", 0.5848], ["Al", "2c", "1/3", "2/3", 0.25], ["N", "2a", 0, 0, 0]], "relaxed_in": "r²SCAN", "starting_structure": "a calculated one from the Alexandria database"}, "ground_state": {"method": "r²SCAN", "program": "dft", "energy_above_hull_meV_per_atom": 118, "magnetic_order": "none"}, "notes_on_the_results": {"notes": ["The free electrons' plasma energy is 4.22 eV (4.9 across c and 2.3 along c). The plasmon is given for light polarised across c, where the crystal conducts best. That polarisation's ε₁ first rises through zero at 2.01 eV, but with an ε₂ of 9.5 that is too damped to count as a plasmon. The lowest zero that is sharp, or has little loss, is the plasmon at 13.35 eV.", "Up to 8 eV, the mean ε₂ of the transitions between bands has local peaks of 39 at 0.6 eV, 17 at 2.4 eV and 8.4 at 4.4 eV. For light polarised across c, the ε₂ of the transitions between bands is already over 1 at 0.3 eV, the lowest energy that is looked at, so no onset is given. A clear window, in which it stays under 1 just above the plasmon, is looked for only where the plasmon lies under 5 eV.", "At 633 nm, by axis, ε is −0.74 + 9.4i across c and 12 + 13i along c.", "Between 0.5 and 5 eV, a small sphere of it in water absorbs with its most prominent peak at 3.12 eV, where its cross-section for each volume is 40 μm² per μm³ and ε is −0.42 + 6.5i for the polarisation that absorbs most. By 5 eV that cross-section has risen further, to 51. The sphere's plasmon needs ε₁ near −3.5 and a small ε₂.", "From 0.98 eV to 1.14 eV the crystal is hyperbolic: ε₁ is negative for one polarisation and positive for another, and in both larger in size than ε₂. The loss matters least at 1.04 eV, where ε is −22 + 17i across c and 9.2 + 7.0i along c. Its lower end is set by the positive ε₁, and just beyond it ε is 7.5 + 7.6i along c. Its upper end is set by the negative ε₁, and just beyond it ε is −15 + 16i across c."]}, "run_times": {"this_property": ["r²SCAN single point with independent-particle optics (8 atoms, 588 k-points, 92 bands, k·p interpolation between the k-points): 57 s on 4 vCPUs (AMD EPYC)."]}}